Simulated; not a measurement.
{"formula": "MnCuAuGa", "space_group": "F-43m", "property": "orbital make-up of the electronic states", "method": {"name": "r²SCAN, with Löwdin's projections of the states", "program": "our DFT code", "known_error": "In our tests on 61 crystals, our DFT code and VASP agreed within 0.05 eV on a centre and 1 point on a share nine times in ten, but another choice of orbitals often changes a share by 10 to 60% of itself, and typically moves a centre by 0.1 eV, or by 0.3 for an early metal's d and 0.7 for a metal's p."}, "notes": ["Our DFT code projects the states on free atoms' orbitals, made orthogonal by Löwdin's method, and our own script averages over energy, so counts and shares are approximate.", "A shell's centre is the mean energy of the middle 80% of its filled states, over all its element's atoms, and its marks are the means around their 10% and 90% points. Its count includes its share of the bonds, so a formally empty shell has one too.", "Energies are from the Fermi level, and states are counted down to −12 eV, or −17 for Ga 4s and Ga 4p. A shell may have gaps between its marks, so its centre is a mean and needn't be a level. Weight in a distant band can pull a mark far out, and the centre too.", "Densities of states are of both spins, and are converged to about 5%, except beside narrow peaks and in dips. Those at the Fermi level are averaged over about 0.1 eV, so beside a steep edge they take in its tail.", "The rest of the states lies in shells that aren't named, such as most elements' outer s, or in no orbital, as between the atoms. Most metals' empty p shells aren't projected on, so their neighbours' counts and shares take in part of that weight.", "These states are calculated without spin–orbit coupling, which would split Au 5d.", "The remaining notes are on the crystal's structure and ground state.", "r²SCAN can give a metal moments that are too large, or that the real one lacks, and can choose the wrong order."], "structure": {"cell": {"a": 6.184}, "sites": [["Mn", "4a", 0, 0, 0], ["Cu", "4c", 0.25, 0.25, 0.25], ["Au", "4d", 0.75, 0.75, 0.75], ["Ga", "4b", 0.5, 0.5, 0.5]], "relaxed_in": "r²SCAN", "starting_structure": "a calculated one from the Open Quantum Materials Database"}, "values": {"filled_shells": {"Mn 3d": {"electrons_per_atom": 5.6, "centre_eV": -3.3, "lower_mark_eV": -5.5, "upper_mark_eV": -1.5}, "Cu 3d": {"electrons_per_atom": 9.8, "centre_eV": -3.25, "lower_mark_eV": -4.3, "upper_mark_eV": -2.4}, "Au 5d": {"electrons_per_atom": 9.6, "centre_eV": -5.72, "lower_mark_eV": -6.8, "upper_mark_eV": -3.5}, "Ga 4s": {"electrons_per_atom": 1.4, "centre_eV": -7.28, "lower_mark_eV": -9.8, "upper_mark_eV": -1.7}, "Ga 4p": {"electrons_per_atom": 2.9, "centre_eV": -3.92, "lower_mark_eV": -7.3, "upper_mark_eV": -0.7}}, "states_at_the_fermi_level_per_eV_per_atom": 0.33, "mean_states_per_eV_per_atom_in_ranges_from_the_fermi_level": {"−1.5 to 0 eV": 0.36, "−0.3 to 0 eV": 0.36, "0 to 0.3 eV": 0.3, "0 to 1.5 eV": 0.32}, "shares_at_the_fermi_level_percent": {"Mn 3d": 34, "Ga 4p": 27, "Cu 3d": 7, "Au 5d": 6, "Ga 4s": 5, "the rest": 21}, "states_at_the_fermi_level_per_eV_per_atom_of_its_element": {"Mn 3d": 0.45, "Cu 3d": 0.094, "Au 5d": 0.087, "Ga 4s": 0.073, "Ga 4p": 0.35}}, "ground_state": {"method": "r²SCAN", "program": "our DFT code", "energy_above_hull_meV_per_atom": 77, "magnetic_order": "ferromagnetic"}, "notes_on_the_results": {"notes": ["Within 1.5 eV of the Fermi level the density of states, per eV and atom and averaged over about 0.1 eV, is highest (0.59) at the upper end of that range. Within 1.5 eV of the Fermi level it is lowest (0.23) at +0.50 eV."]}, "run_times": {"this_property": ["Our DFT code, r²SCAN single point with density of states (4 atoms, 10×10×10 k-mesh, 18×18×18 k-mesh for the density of states, spin-polarised): 44 s on 4 vCPUs (Intel Xeon)."]}}